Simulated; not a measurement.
{"formula": "AgGaOS", "space_group": "P2_1/c", "property": "Pockels effect", "method": {"name": "the symmetry of the structure as r²SCAN relaxed it, within 0.03 Å", "program": "dft", "known_error": "It is exact for that structure, but the relaxation can lose a weak distortion, and can't find one that the starting structure's symmetry forbids."}, "notes": ["The remaining notes are on the crystal's structure and ground state.", "r²SCAN puts Cu's and Ag's filled d levels too high, so such a compound's gap is typically 0.6 to 1.1 eV too narrow, and can close."], "caution": "The crystal's structure or ground state is in some doubt; see the notes after the results.", "structure": {"cell": {"a": 9.218, "b": 5.508, "c": 5.834, "beta": 98.09}, "sites": [["Ag", "4e", 0.0398, 0.2183, 0.3365], ["Ga", "4e", 0.3992, 0.0887, 0.3128], ["O", "4e", 0.4578, 0.1626, 0.6294], ["S", "4e", 0.1906, 0.5384, 0.6181]], "relaxed_in": "r²SCAN", "starting_structure": "a calculated one from the Open Quantum Materials Database"}, "values": {"largest_r_pm_per_V": 0.0, "largest_n3r_pm_per_V": 0.0, "largest_n3r_over_the_permittivity_along_the_field_pm_per_V": 0.0}, "ground_state": {"method": "r²SCAN", "program": "dft", "energy_above_hull_meV_per_atom": 103, "magnetic_order": "none"}, "notes_on_the_results": {"notes": ["It is zero, since the crystal has an inversion centre.", "The remaining notes are on the crystal's structure and ground state.", "The crystal's relaxation began in space group P2_1 with 16 atoms in the primitive cell, and ended within 0.03 Å of the higher symmetry of space group P2_1/c.", "Started from a learned potential's guess instead, DFT relaxes the crystal into another form, with space group P2_1/c and 18.66 Å³ per atom, which is 7 meV per atom lower, and which the energy above the hull doesn't count."]}}